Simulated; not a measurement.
{"formula": "In3AsTeSe2", "space_group": "Cm", "property": "Bader charges", "method": {"name": "r²SCAN+rVV10, with Bader's analysis of the density", "program": "our DFT code", "known_error": "In our tests on over 100 crystals, our DFT code's and VASP's mean charges of an element differed by 0.01 e in the median, and by about 0.3 e at most, in perchlorates, where our DFT code's match a calculation with all the electrons."}, "notes": ["Sites are numbered by element in the order of the structure's list, and are given only where an element's atoms differ by 0.05 e or more.", "A Bader charge is not an oxidation state: in a salt it's usually smaller, and in an alloy it also counts how the atoms share the space.", "Our own script averages the atoms' charges, and gives any maximum of the density on a bond between two like atoms of a non-metal or metalloid to those atoms.", "The values leave out spin–orbit coupling.", "The remaining notes are on the crystal's structure and ground state.", "Without spin–orbit coupling, a narrow gap in r²SCAN+rVV10 of a compound of Sb, Te, Hg or Tl can be too wide as well as too narrow."], "values": {"mean_charges_e": {"In": 0.95, "As": -0.83, "Te": -0.51, "Se": -0.75}, "charges_of_unlike_sites_e": {"In1": 0.92, "In2": 1.05, "In3": 0.88}, "mean_basin_volumes_Å3": {"In": 22.6, "As": 32.1, "Te": 41.8, "Se": 37.7}}, "structure": {"cell": {"a": 13.888, "b": 4.24, "c": 7.481, "beta": 99.71}, "sites": [["In", "2a", 0, 0, 0], ["In", "2a", 0.2327, 0, 0.7731], ["In", "2a", 0.4925, 0, 0.5147], ["As", "2a", 0.4253, 0, 0.8196], ["Te", "2a", 0.9032, 0, 0.3054], ["Se", "2a", 0.1843, 0, 0.0843], ["Se", "2a", 0.683, 0, 0.5559]], "relaxed_in": "r²SCAN+rVV10", "starting_structure": "a calculated one, made by putting other elements into a structure from the Materials Project or the Crystallography Open Database and relaxing it with the learned potential PET-OMat"}, "ground_state": {"method": "r²SCAN+rVV10", "program": "our DFT code", "energy_above_hull_meV_per_atom": 22, "magnetic_order": "none"}, "run_times": {"this_property": ["Our DFT code, r²SCAN+rVV10 single point with Bader charges (7 atoms, 200 k-points): 43 s on 4 vCPUs (AMD EPYC)."]}}